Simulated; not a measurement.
{"formula": "Pd3In7", "space_group": "Im-3m", "property": "pair of antisites", "of": {"defect": "In and Pd on each other's sites", "charge": 0}, "method": {"name": "r²SCAN supercell, relaxed in a fixed cell", "program": "dft", "known_error": "It wasn't checked against measurement; in seven tests a larger cell changed it by up to 0.34 eV, and may change it by more where the two atoms aren't neighbours or leave their sites."}, "notes": ["Two nearby atoms of unlike elements, from among In and Pd, were exchanged in a supercell of 60 atoms that repeats every 9.5 Å, and all atoms were relaxed in the fixed cell.", "An element's sites are numbered in the order in which the structure lists them."], "values": {"energy_to_exchange_two_nearby_atoms_eV": 1.93}, "structure": {"cell": {"a": 9.503}, "sites": [["Pd", "12e", 0.3483, 0, 0], ["In", "12d", 0.25, 0, 0.5], ["In", "16f", 0.1618, 0.1618, 0.1618]], "relaxed_in": "r²SCAN", "starting_structure": "a calculated one from the Materials Project"}, "ground_state": {"method": "r²SCAN", "program": "dft", "energy_above_hull_meV_per_atom": 0, "magnetic_order": "none"}, "notes_on_the_results": {"notes": ["The cheapest pair that stays exchanged is In2–Pd (2.81 Å), whose exchange takes 1.93 eV.", "The mean distance to the atoms that were nearest to each site goes from 2.93 to 2.85 Å with Pd on In2's site and from 2.80 to 2.93 Å with In on Pd's site.", "A learned potential (PET-OMat) gave DFT its first guesses, and found no other low minimum by pushing the atoms around this pair, leaving aside any in which it goes back. Also relaxed: In1–Pd (4.84 Å) from a pushed guess, 0.69 eV higher; In1–Pd (4.84 Å) from its first guess, 0.95 eV higher. In1–Pd (2.78 Å) doesn't count, since in that potential one of the two atoms goes back to its own site."]}, "run_times": {"this_property": ["The learned potential PET-OMat, relaxations of a supercell with an antisite pair, 2 runs (60 atoms): 29 s (1 defect position) and 37 s (2 defect positions) on 16 vCPUs.", "r²SCAN relaxation in a fixed cell, 5 runs (60 atoms, 16 k-points): from 4.0 min (5 steps) to 30 min (9 steps) on 16 vCPUs, summing to 66 min.", "r²SCAN single point, 8 runs: from 89 s (20 atoms, 441 k-points) to 23 min (60 atoms, 147 k-points) on 16 vCPUs, summing to 74 min.", "r²SCAN single point (20 atoms, 48 k-points): 28 s on 4 vCPUs (Intel Xeon).", "r²SCAN single point (60 atoms, 147 k-points): 12 min on 32 vCPUs (Intel Xeon).", "Together these used 44 vCPU-hours.", "Its runs, timed or not, include those on the perfect crystal."]}}